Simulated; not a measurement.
{"formula": "FeRh2", "space_group": "Cmmm", "property": "altermagnetism and spin splitting", "method": {"name": "r²SCAN", "program": "dft", "known_error": "Its classing of a given order agreed with a second analysis for all 137 antiferromagnets in our tests, so it is as sure as the calculated order and structure."}, "notes": ["The remaining notes are on the crystal's structure and ground state.", "r²SCAN puts the magnetic metals Cr, Fe and Co too low in energy beside many of their compounds, so one that has been made can seem unstable, most of all where that element is among its competing phases.", "r²SCAN can give a metal moments that are too large, or that the real one lacks, and can choose the wrong order."], "structure": {"cell": {"a": 3.804, "b": 11.499, "c": 3.674}, "sites": [["Fe", "4i", 0, 0.3372, 0], ["Rh", "2a", 0, 0, 0], ["Rh", "2c", 0.5, 0, 0.5], ["Rh", "4j", 0, 0.1672, 0.5]], "relaxed_in": "r²SCAN", "starting_structure": "a calculated one from the Alexandria database"}, "values": {"is_altermagnet": false, "largest_spin_moment_within_a_sphere_μB": 3.3}, "ground_state": {"method": "r²SCAN", "program": "dft", "energy_above_hull_meV_per_atom": 60, "magnetic_order": "antiferromagnetic"}, "notes_on_the_results": {"notes": ["In the calculated order, spins are parallel out to 3.67 Å, and opposed in all of the Fe–Fe pairs at 3.74 Å and in none at 3.80 Å. The real crystal's pattern can be another.", "It isn't an altermagnet, since a translation takes one spin's atoms to the other's, which makes the two spins' bands the same at every k-point. None of the orders that were searched is one."]}}